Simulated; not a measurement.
{"material": "Hf0.5Zr0.5O2 with La on 6.25% of the cation sites and Ta on 6.25% of the cation sites, stress-free", "wanted": "its permittivity, stiffness and piezoelectric constants", "series": ["Hf0.5Zr0.5O2 with 2 X on cation sites and 2 Ta on cation sites, in a cell of 32 formula units, stress-free: the element X changes", "Hf0.5Zr0.5O2 with 2 La on cation sites and 2 X on cation sites, in a cell of 32 formula units, stress-free: the element X changes", "Hf0.5Zr0.5O2 with n La on cation sites and n Ta on cation sites, in a cell of 32 formula units, stress-free: the number n changes", "Fluorite oxides with 2 La on cation sites and 2 Ta on cation sites, in a cell of 32 formula units, stress-free: the host changes"], "method": "Plane-wave PAW DFT in our DFT code, at 0 K, in a neutral periodic cell of 32 formula units, Hf14Zr14La2Ta2O64, with a smooth cutoff centred at 570 eV (510 in HSE06). Structures were searched with the learned potential PET-MAD, and relaxed on the forces of r²SCAN+rVV10. The cations are in one fixed quasi-random arrangement. The search for the tetragonal phase leans against forms in which Hf and Zr lose their eighth bond, so such a form can lie lower. The cell's edges are relaxed and its angles held, but for the monoclinic one. Values in r²SCAN, PBEsol, LDA and HSE06 are each relaxed again in that functional, on its own lattice. Gaps are between the last filled and the first empty level on four k-points that include Γ, after a search for lower electronic states. Optical permittivities and Born charges are by perturbation theory, on k-points that our DFT code refines. The ions' harmonic response, the stiffness and the Berry phases are by finite differences on the k-point (¼, ¼, ¼), and in HSE06 on those four points.", "definitions": "Permittivities are relative and at fixed strain, stiffnesses are at fixed field, and piezoelectric constants are the proper ones. All are those of one domain, with no part from moving walls, hopping defects or a change of phase. Axes 1, 2 and 3 are x, y and z, which lie along or near each cell's a, b and c. In the polar phase a is the long axis, and c points along the polarisation as counted from the fluorite structure. The tetragonal phase has a cell like the fluorite's, and its fourfold axis is that of its largest shift, which is usually a. d33f is along c, with the plane across it clamped. A mean is a third of the trace. The effective polar frequency is that at which one vibration with all the Born charges' strength would give the ions' part of the permittivity. The shifts are means along axis 3, for a field or a strain along it, and linearity is tested only there. Coordinations are Hoppe's effective ones.", "known_errors": ["Mean errors of r²SCAN+rVV10 against measurements at room temperature, with marks that were set beforehand: monoclinic and polar fluorites' static permittivity, 17% on 4 values (mark 25%); bulk yttria-stabilised zirconia's static permittivity, 21% on 4 values (mark 20%) and 44% on 1 change with doping, which misses; doped tetragonal and cubic films' static permittivity, 41% on 6 values (mark 25%), which misses; yttria-stabilised zirconia's optical permittivity, 9% on 1 value (mark 10%).", "For HfO2 and its alloys alone, the sizes were off by these amounts: static permittivity −31 to +145% (8 values).", "For ZrO2 and its alloys alone, the sizes were off by these amounts: static permittivity −11 to +27% (6 values); optical permittivity +9% (1 value).", "Laboratories differ by up to about half on these permittivities. Stiffnesses, piezoelectric constants, strained films and uncompensated vacancies weren't checked against measurements.", "Against denser k-meshes, in one or two doped cells, the semilocal permittivities, stiffnesses and e33 moved by 0.2% at most, and the shears' e by under 2%, but the one k-point splits tetragonal HfO2's two equal principal values by up to 6%.", "In 16 polar cells VASP, along our DFT code's patterns of shifts, differed on average by 2.9% in the ions' part of ε33, 3.7% in e33 and 0.6% in C33.", "In 3 doped hafnias, the standard deviation between two or three quasi-random arrangements was 0 to 2% in the monoclinic phase's mean static permittivity, 1 to 5% in the polar one's, 18 to 39% in the tetragonal one's and 7 to 43% in e33.", "In 5 doped zirconias, the standard deviation between two or three quasi-random arrangements was 0 to 1% in the monoclinic phase's mean static permittivity, 1 to 10% in the polar one's, 2 to 7% in the tetragonal one's and 3 to 32% in e33."], "phases": {"polar orthorhombic (Pca2₁)": {"mean_static_permittivity": {"r²SCAN+rVV10": 24.8, "r²SCAN": 25.8, "PBEsol": 26.2, "LDA": 24.5, "HSE06": 24.8}, "static_permittivity_11_22_33": {"r²SCAN+rVV10": [21.5, 27.1, 25.7], "r²SCAN": [22.0, 28.5, 26.8], "PBEsol": [22.8, 29.2, 26.6], "LDA": [21.5, 27.2, 24.9], "HSE06": [21.1, 27.3, 25.9]}, "mean_optical_permittivity": {"r²SCAN+rVV10": 4.93, "r²SCAN": 4.91, "PBEsol": 5.37, "LDA": 5.38, "HSE06": 4.58}, "e33_C_per_m2": {"r²SCAN+rVV10": -1.72, "r²SCAN": -1.57, "PBEsol": -1.59, "LDA": -1.78, "HSE06": -1.5}, "e31_C_per_m2": {"r²SCAN+rVV10": -1.89, "r²SCAN": -2.26, "PBEsol": -1.76, "LDA": -1.38, "HSE06": -2.3}, "e32_C_per_m2": {"r²SCAN+rVV10": -1.64, "r²SCAN": -1.68, "PBEsol": -1.54, "LDA": -1.47, "HSE06": -1.59}, "e15_C_per_m2": {"r²SCAN+rVV10": -0.27, "r²SCAN": -0.35, "PBEsol": -0.26, "LDA": -0.17, "HSE06": -0.36}, "e24_C_per_m2": {"r²SCAN+rVV10": 0.71, "r²SCAN": 0.69, "PBEsol": 0.75, "LDA": 0.79, "HSE06": 0.59}, "d33_pm_per_V": {"r²SCAN+rVV10": -3.1, "r²SCAN": -2.3, "PBEsol": -2.9, "LDA": -3.8, "HSE06": -2.0}, "d31_pm_per_V": {"r²SCAN+rVV10": -3.5, "r²SCAN": -5.5, "PBEsol": -3.4, "LDA": -1.5, "HSE06": -6.0}, "d32_pm_per_V": {"r²SCAN+rVV10": -1.8, "r²SCAN": -1.7, "PBEsol": -1.8, "LDA": -1.7, "HSE06": -1.4}, "d15_pm_per_V": {"r²SCAN+rVV10": -3.1, "r²SCAN": -4.3, "PBEsol": -3.1, "LDA": -1.9, "HSE06": -4.6}, "d24_pm_per_V": {"r²SCAN+rVV10": 8.2, "r²SCAN": 8.2, "PBEsol": 9.4, "LDA": 9.2, "HSE06": 6.7}, "d33f_pm_per_V": {"r²SCAN+rVV10": -4.83, "r²SCAN": -4.34, "PBEsol": -4.59, "LDA": -5.01, "HSE06": -3.99}, "C11_C22_C33_GPa": {"r²SCAN+rVV10": [356, 388, 366], "r²SCAN": [325, 384, 370], "PBEsol": [346, 374, 356], "LDA": [386, 394, 366], "HSE06": [321, 394, 382]}, "C23_C13_C12_GPa": {"r²SCAN+rVV10": [130, 109, 144], "r²SCAN": [129, 99, 129], "PBEsol": [129, 111, 142], "LDA": [139, 129, 163], "HSE06": [131, 96, 127]}, "C44_C55_C66_GPa": {"r²SCAN+rVV10": [87, 85, 123], "r²SCAN": [85, 78, 116], "PBEsol": [81, 80, 116], "LDA": [86, 89, 127], "HSE06": [88, 77, 117]}, "Hill_bulk_and_shear_moduli_GPa": {"r²SCAN+rVV10": [208, 106], "r²SCAN": [198, 102], "PBEsol": [204, 100], "LDA": [223, 106], "HSE06": [199, 103]}, "gap_eV": {"r²SCAN+rVV10": 4.13, "r²SCAN": 4.14, "PBEsol": 3.63, "LDA": 3.61, "HSE06": 5.31}, "lattice_constants_A": {"r²SCAN+rVV10": [5.272, 5.079, 5.097], "r²SCAN": [5.291, 5.089, 5.113], "PBEsol": [5.263, 5.072, 5.09], "LDA": [5.216, 5.035, 5.048], "HSE06": [5.282, 5.082, 5.106]}, "what_explains_them_in_r²SCAN+rVV10": {"volume_per_cation_site_A3": 34.12, "density_g_per_cm3": 8.273, "by_element": {"La": {"coordination": 6.8, "bond_A": 2.369, "bader_charge_e": 2.15, "mean_born_charge_e": 4.34, "shift_against_O_pm_per_MV_per_cm": 1.1, "shift_against_O_pm_per_percent_of_strain": -2.42}, "Hf": {"coordination": 6.7, "bond_A": 2.134, "bader_charge_e": 2.73, "mean_born_charge_e": 5.26, "shift_against_O_pm_per_MV_per_cm": 0.84, "shift_against_O_pm_per_percent_of_strain": -1.16}, "Zr": {"coordination": 6.7, "bond_A": 2.147, "bader_charge_e": 2.69, "mean_born_charge_e": 5.35, "shift_against_O_pm_per_MV_per_cm": 0.87, "shift_against_O_pm_per_percent_of_strain": -1.19}, "Ta": {"coordination": 6.5, "bond_A": 2.044, "bader_charge_e": 3.03, "mean_born_charge_e": 6.24, "shift_against_O_pm_per_MV_per_cm": 0.77, "shift_against_O_pm_per_percent_of_strain": -1.15}, "O": {"coordination": 3.3, "bond_A": 2.137, "bader_charge_e": -1.35, "mean_born_charge_e": -2.65}}, "largest_shear_stress_that_the_held_shape_leaves_GPa": 1.0, "anions'_mean_polar_shift_A": 0.282, "effective_polar_frequency_per_cm": 293, "ions'_part_of_the_permittivity_33": {"linear": 20.9, "between fields of ±1 MV/cm": 20.9}, "with_the_ions_clamped": {"e33_C_per_m2": 0.64, "C33_GPa": 430}, "ions'_part_of_e33_C_per_m2": {"linear": -2.36, "between strains of ±0.5%": -2.36}}}, "tetragonal (P4₂/nmc)": {"mean_static_permittivity": {"r²SCAN+rVV10": 53.3, "r²SCAN": 56.1, "PBEsol": 60.3, "LDA": 51.9, "HSE06": 51.9}, "static_permittivity's_principal_values": {"r²SCAN+rVV10": [22.1, 68.4, 69.5], "r²SCAN": [21.7, 69.1, 77.6], "PBEsol": [23.7, 77.9, 79.4], "LDA": [23.8, 58.3, 73.6], "HSE06": [22.2, 61.7, 71.7]}, "mean_optical_permittivity": {"r²SCAN+rVV10": 4.94, "r²SCAN": 4.91, "PBEsol": 5.39, "LDA": 5.42, "HSE06": 4.6}, "Hill_bulk_and_shear_moduli_GPa": {"r²SCAN+rVV10": [190, 43]}, "gap_eV": {"r²SCAN+rVV10": 4.29, "r²SCAN": 4.33, "PBEsol": 3.8, "LDA": 3.76, "HSE06": 5.52}, "lattice_constants_A": {"r²SCAN+rVV10": [5.209, 5.114, 5.099], "r²SCAN": [5.237, 5.125, 5.111], "PBEsol": [5.192, 5.106, 5.091], "LDA": [5.131, 5.065, 5.051], "HSE06": [5.217, 5.119, 5.101]}, "share_of_Hf_and_Zr_with_eight_bonds_of_those_that_vacancies_allow": {"r²SCAN+rVV10": 1.0, "r²SCAN": 0.89, "PBEsol": 1.0, "LDA": 1.0, "HSE06": 0.86}, "what_explains_them_in_r²SCAN+rVV10": {"volume_per_cation_site_A3": 33.96, "density_g_per_cm3": 8.313, "by_element": {"La": {"coordination": 7.8, "bond_A": 2.415, "bader_charge_e": 2.16, "mean_born_charge_e": 4.27, "shift_against_O_pm_per_MV_per_cm": 4.03}, "Hf": {"coordination": 6.5, "bond_A": 2.13, "bader_charge_e": 2.73, "mean_born_charge_e": 5.3, "shift_against_O_pm_per_MV_per_cm": 3.07}, "Zr": {"coordination": 6.7, "bond_A": 2.158, "bader_charge_e": 2.7, "mean_born_charge_e": 5.41, "shift_against_O_pm_per_MV_per_cm": 2.61}, "Ta": {"coordination": 4.9, "bond_A": 1.958, "bader_charge_e": 3.0, "mean_born_charge_e": 6.1, "shift_against_O_pm_per_MV_per_cm": 4.95}, "O": {"coordination": 3.2, "bond_A": 2.141, "bader_charge_e": -1.35, "mean_born_charge_e": -2.67}}, "largest_shear_stress_that_the_held_shape_leaves_GPa": 0.2, "anions'_mean_tetragonal_shift_along_a_b_c_A": [0.25, 0.1, 0.06], "effective_polar_frequency_per_cm": 187, "ions'_part_of_the_permittivity_33": {"linear": 64.1, "between fields of ±1 MV/cm": 72.3}}}, "monoclinic (P2₁/c)": {"mean_static_permittivity": {"r²SCAN+rVV10": 20.1, "r²SCAN": 20.8, "PBEsol": 21.0, "LDA": 19.8, "HSE06": 20.0}, "static_permittivity's_principal_values": {"r²SCAN+rVV10": [16.2, 21.2, 22.9], "r²SCAN": [16.8, 21.6, 23.8], "PBEsol": [17.0, 21.9, 24.1], "LDA": [16.0, 20.7, 22.7], "HSE06": [16.5, 20.6, 22.8]}, "mean_optical_permittivity": {"r²SCAN+rVV10": 4.79, "r²SCAN": 4.73, "PBEsol": 5.18, "LDA": 5.2, "HSE06": 4.41}, "Hill_bulk_and_shear_moduli_GPa": {"r²SCAN+rVV10": [152, 87]}, "gap_eV": {"r²SCAN+rVV10": 4.02, "r²SCAN": 4.03, "PBEsol": 3.5, "LDA": 3.5, "HSE06": 5.19}, "lattice_constants_A": {"r²SCAN+rVV10": [5.293, 5.143, 5.238], "r²SCAN": [5.354, 5.171, 5.223], "PBEsol": [5.312, 5.147, 5.219], "LDA": [5.243, 5.1, 5.192], "HSE06": [5.353, 5.174, 5.205]}, "what_explains_them_in_r²SCAN+rVV10": {"angles_deg": [90.0, 90.0, 98.8], "volume_per_cation_site_A3": 35.22, "density_g_per_cm3": 8.014, "by_element": {"La": {"coordination": 6.7, "bond_A": 2.352, "bader_charge_e": 2.14, "mean_born_charge_e": 4.33, "shift_against_O_pm_per_MV_per_cm": 0.59}, "Hf": {"coordination": 6.6, "bond_A": 2.129, "bader_charge_e": 2.72, "mean_born_charge_e": 5.2, "shift_against_O_pm_per_MV_per_cm": 0.59}, "Zr": {"coordination": 6.7, "bond_A": 2.143, "bader_charge_e": 2.68, "mean_born_charge_e": 5.29, "shift_against_O_pm_per_MV_per_cm": 0.59}, "Ta": {"coordination": 6.5, "bond_A": 2.045, "bader_charge_e": 3.03, "mean_born_charge_e": 6.29, "shift_against_O_pm_per_MV_per_cm": 0.67}, "O": {"coordination": 3.3, "bond_A": 2.136, "bader_charge_e": -1.34, "mean_born_charge_e": -2.63}}, "largest_shear_stress_that_the_held_shape_leaves_GPa": 1.1, "effective_polar_frequency_per_cm": 330, "ions'_part_of_the_permittivity_33": {"linear": 16.3, "between fields of ±1 MV/cm": 16.3}}}}, "changes": {"from": "Hf0.5Zr0.5O2, stress-free", "the polar phase's mean static permittivity": {"r²SCAN+rVV10": 1.9, "r²SCAN": 2.2, "PBEsol": 2.0, "LDA": 1.8, "HSE06": 2.1, "methods_agree_on_the_sign": "yes"}, "the polar phase's e33, in C/m²": {"r²SCAN+rVV10": -0.2, "r²SCAN": -0.2, "PBEsol": -0.15, "LDA": -0.17, "HSE06": -0.15, "methods_agree_on_the_sign": "yes"}, "the polar phase's d33 with its plane clamped, in pm/V": {"r²SCAN+rVV10": -0.95, "r²SCAN": -0.86, "PBEsol": -0.77, "LDA": -0.85, "HSE06": -0.67, "methods_agree_on_the_sign": "yes"}, "the tetragonal phase's mean static permittivity": {"r²SCAN+rVV10": -6.9, "r²SCAN": -21.2, "PBEsol": -3.1, "LDA": 5.7, "HSE06": -11.0, "methods_agree_on_the_sign": "no"}, "the monoclinic phase's mean static permittivity": {"r²SCAN+rVV10": 1.6, "r²SCAN": 2.0, "PBEsol": 1.6, "LDA": 1.3, "HSE06": 1.9, "methods_agree_on_the_sign": "yes"}}, "r²SCAN+rVV10_structure_of_the_polar_phase": {"cell_A": [[10.544, 0.0, 0.0], [0.0, 10.157, 0.0], [0.0, 0.0, 10.194]], "fractional_positions": {"La": "0.9935 0.9982 0.9978; 0.4926 0.5008 0.4995", "Hf": "0.9831 0.9911 0.4992; 0.0146 0.7572 0.2514; 0.9827 0.4913 0.5002; 0.0171 0.2598 0.7444; 0.7343 0.7633 0.5036; 0.7352 0.2532 0.4968; 0.5134 0.7605 0.7532; 0.5165 0.7616 0.2465; 0.4839 0.4923 0.9995; 0.5139 0.2572 0.7509; 0.2648 0.9894 0.2496; 0.2345 0.7526 0.9972; 0.2301 0.7609 0.4983; 0.2347 0.2604 0.0019", "Zr": "0.0135 0.7542 0.7461; 0.9865 0.4908 0.0007; 0.0177 0.2606 0.2548; 0.7634 0.9917 0.7503; 0.7648 0.9888 0.2521; 0.7363 0.7582 0.0028; 0.7655 0.4915 0.2482; 0.7305 0.2590 0.0019; 0.4823 0.9912 0.9999; 0.4851 0.9916 0.5031; 0.2642 0.9885 0.7498; 0.2643 0.4888 0.7512; 0.2649 0.4932 0.2491; 0.2355 0.2569 0.5005", "Ta": "0.7670 0.4894 0.7522; 0.5134 0.2559 0.2496", "O": "0.8607 0.8459 0.8660; 0.8811 0.8566 0.6221; 0.8676 0.8553 0.3768; 0.8730 0.8432 0.1321; 0.9292 0.5806 0.8122; 0.8096 0.5867 0.5794; 0.9299 0.5905 0.3227; 0.8147 0.5855 0.0677; 0.8581 0.3586 0.8709; 0.8857 0.3578 0.6251; 0.8640 0.3577 0.3773; 0.8844 0.3574 0.1251; 0.9220 0.0987 0.7980; 0.8134 0.0875 0.5600; 0.9319 0.0911 0.3198; 0.8023 0.0967 0.0791; 0.6151 0.8864 0.8765; 0.6321 0.9076 0.6254; 0.6166 0.8908 0.3762; 0.6311 0.8953 0.1251; 0.6854 0.6445 0.8172; 0.5726 0.6850 0.5810; 0.6761 0.6509 0.3324; 0.5688 0.6587 0.0702; 0.6161 0.3981 0.8718; 0.6508 0.3834 0.6352; 0.6188 0.3759 0.3609; 0.6285 0.3921 0.1236; 0.6729 0.1540 0.8302; 0.5633 0.1650 0.5694; 0.6737 0.1544 0.3192; 0.5561 0.1635 0.0795; 0.3664 0.8541 0.8764; 0.3832 0.8566 0.6273; 0.3654 0.8591 0.3750; 0.3869 0.8553 0.1238; 0.4345 0.5908 0.8190; 0.3033 0.5997 0.5802; 0.4255 0.5972 0.2974; 0.3154 0.5844 0.0607; 0.3686 0.3555 0.8781; 0.3743 0.3440 0.6315; 0.3674 0.3441 0.3634; 0.3881 0.3512 0.1257; 0.4297 0.0902 0.8195; 0.3153 0.0857 0.5661; 0.4358 0.0958 0.3131; 0.3108 0.0864 0.0685; 0.1263 0.8781 0.8634; 0.1303 0.8938 0.6205; 0.1130 0.8954 0.3733; 0.1455 0.8782 0.1325; 0.1741 0.6465 0.8268; 0.0589 0.6619 0.5657; 0.1792 0.6583 0.3239; 0.0618 0.6604 0.0699; 0.1141 0.3862 0.8758; 0.1306 0.3956 0.6244; 0.1168 0.3951 0.3779; 0.1365 0.4047 0.1242; 0.1752 0.1511 0.8295; 0.0672 0.1596 0.5698; 0.1832 0.1552 0.3226; 0.0736 0.1815 0.0824"}}, "run_times": ["one phase's search with PET-MAD, and its r²SCAN+rVV10 relaxations in our DFT code, 6 runs (96 atoms): 169 to 1,197 s each on 8 vCPUs (AMD EPYC).", "r²SCAN+rVV10 relaxations and responses to fields and strains, for 3 phases, in our DFT code (96 atoms): 4,449 s on 16 vCPUs (AMD EPYC).", "the phases relaxed again in r²SCAN, in our DFT code, with steps from PET-MAD (96 atoms): 168 s on 8 vCPUs (AMD EPYC).", "r²SCAN relaxations and responses to fields and strains, for 3 phases, in our DFT code (96 atoms): 2,257 s on 16 vCPUs (AMD EPYC).", "the phases relaxed again in PBEsol, in our DFT code, with steps from PET-MAD (96 atoms): 159 s on 8 vCPUs (AMD EPYC).", "PBEsol relaxations and responses to fields and strains, for 3 phases, in our DFT code (96 atoms): 1,324 s on 16 vCPUs (AMD EPYC).", "the phases relaxed again in LDA, in our DFT code, with steps from PET-MAD (96 atoms): 151 s on 8 vCPUs (AMD EPYC).", "LDA relaxations and responses to fields and strains, for 3 phases, in our DFT code (96 atoms): 1,090 s on 16 vCPUs (AMD EPYC).", "HSE06 relaxations and responses to fields and strains, for 3 phases, in our DFT code (96 atoms): 515 s on one H200."]}